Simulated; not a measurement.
{"formula": "La2Ti2SiO9", "space_group": "C2/m", "property": "infrared spectrum", "method": {"name": "r²SCAN, from the harmonic vibrations at Γ and the Born charges", "program": "dft", "known_error": "In our tests of r²SCAN on 200 measured infrared and Raman lines of 41 crystals, half of the frequencies were within 1.6% and nine in ten within 7%, soft ones worst, but no intensity was compared with a measurement."}, "notes": ["By symmetry, the optical modes are 24Ag + 18Bg, seen in Raman spectra alone; and 15Au + 24Bu, seen in infrared spectra alone.", "Only a few kinds of bond are examined in naming a mode's motion, so it may also stretch others.", "The lines are at their harmonic, transverse frequencies. Stability away from Γ wasn't calculated. Intensities are areas, averaged over directions and for a mole of the formula as it's written. A relative one has the largest as 100, and is null where symmetry forbids the line. Brackets give the direction of the field that is absorbed. Only the main shares of the kinetic energy are given.", "The remaining notes are on the crystal's structure and ground state.", "In a wide-gap oxide of Ti, V, Nb, Ta, Mo or W, the gap in r²SCAN is typically 0 to 15% below the measured edge of absorption, by our tests."], "caution": "Some of these results are doubtful; see the notes after them.", "structure": {"cell": {"a": 17.025, "b": 5.744, "c": 7.66, "beta": 111.09}, "sites": [["La", "4i", 0.1057, 0, 0.6947], ["La", "4i", 0.2114, 0, 0.3042], ["Ti", "4g", 0, 0.2412, 0], ["Ti", "4i", 0.4187, 0, 0.5523], ["Si", "4i", 0.3382, 0, 0.0208], ["O", "4h", 0, 0.2783, 0.5], ["O", "4i", 0.0242, 0, 0.1779], ["O", "4i", 0.2451, 0, 0.8695], ["O", "4i", 0.3463, 0, 0.2368], ["O", "4i", 0.4726, 0, 0.814], ["O", "8j", 0.1169, 0.2576, 0.0126], ["O", "8j", 0.1605, 0.2604, 0.4819]], "relaxed_in": "r²SCAN", "starting_structure": "a measured one from the Crystallography Open Database"}, "values": {"infrared_active_lines": 39, "strongest_line_cm-1": 488, "its_intensity_km_per_mol": 1678, "total_intensity_km_per_mol": 17802, "highest_polar_longitudinal_frequency_cm-1": 1090, "lines": [{"frequency_cm-1": 24, "symmetry": "Bg", "relative_intensity": null, "raman_active": true, "kinetic_energy": "La 41%, O 38%, Ti 22%"}, {"frequency_cm-1": 71, "symmetry": "Bu (⊥ b)", "relative_intensity": 11, "raman_active": false, "kinetic_energy": "O 65%, La 28%"}, {"frequency_cm-1": 79, "symmetry": "Bg", "relative_intensity": null, "raman_active": true, "kinetic_energy": "La 75%"}, {"frequency_cm-1": 81, "symmetry": "Au (∥ b)", "relative_intensity": 10, "raman_active": false, "kinetic_energy": "O 39%, La 35%, Ti 21%"}, {"frequency_cm-1": 85, "symmetry": "Au (∥ b)", "relative_intensity": 2, "raman_active": false, "kinetic_energy": "La 86%"}, {"frequency_cm-1": 88, "symmetry": "Ag", "relative_intensity": null, "raman_active": true, "kinetic_energy": "La 94%"}, {"frequency_cm-1": 100, "symmetry": "Bu (⊥ b)", "relative_intensity": 17, "raman_active": false, "kinetic_energy": "La 73%"}, {"frequency_cm-1": 104, "symmetry": "Ag", "relative_intensity": null, "raman_active": true, "kinetic_energy": "La 83%"}, {"frequency_cm-1": 111, "symmetry": "Bg", "relative_intensity": null, "raman_active": true, "kinetic_energy": "Ti 67%, La 31%"}, {"frequency_cm-1": 112, "symmetry": "Ag", "relative_intensity": null, "raman_active": true, "kinetic_energy": "O 61%, La 32%"}, {"frequency_cm-1": 114, "symmetry": "Bu (⊥ b)", "relative_intensity": 13, "raman_active": false, "kinetic_energy": "La 83%"}, {"frequency_cm-1": 133, "symmetry": "Bu (⊥ b)", "relative_intensity": 4, "raman_active": false, "kinetic_energy": "Ti 38%, La 34%, O 27%"}, {"frequency_cm-1": 138, "symmetry": "Bg", "relative_intensity": null, "raman_active": true, "kinetic_energy": "O 57%, La 33%"}, {"frequency_cm-1": 140, "symmetry": "Ag", "relative_intensity": null, "raman_active": true, "kinetic_energy": "La 67%, O 26%"}, {"frequency_cm-1": 151, "symmetry": "Au (∥ b)", "relative_intensity": 62, "raman_active": false, "kinetic_energy": "Ti 61%, O 34%"}, {"frequency_cm-1": 156, "symmetry": "Bg", "relative_intensity": null, "raman_active": true, "kinetic_energy": "O 62%, Si 21%", "motion": "shifts SiO₄ groups"}, {"frequency_cm-1": 163, "symmetry": "Ag", "relative_intensity": null, "raman_active": true, "kinetic_energy": "O 62%, La 28%"}, {"frequency_cm-1": 175, "symmetry": "Bu (⊥ b)", "relative_intensity": 36, "raman_active": false, "kinetic_energy": "O 44%, La 40%"}, {"frequency_cm-1": 183, "symmetry": "Bg", "relative_intensity": null, "raman_active": true, "kinetic_energy": "O 83%"}, {"frequency_cm-1": 186, "symmetry": "Ag", "relative_intensity": null, "raman_active": true, "kinetic_energy": "La 77%, O 18%"}, {"frequency_cm-1": 186, "symmetry": "Au (∥ b)", "relative_intensity": 21, "raman_active": false, "kinetic_energy": "O 90%"}, {"frequency_cm-1": 198, "symmetry": "Au (∥ b)", "relative_intensity": 16, "raman_active": false, "kinetic_energy": "O 78%"}, {"frequency_cm-1": 201, "symmetry": "Bu (⊥ b)", "relative_intensity": 12, "raman_active": false, "kinetic_energy": "O 58%, Ti 28%"}, {"frequency_cm-1": 234, "symmetry": "Ag", "relative_intensity": null, "raman_active": true, "kinetic_energy": "Ti 47%, O 46%"}, {"frequency_cm-1": 238, "symmetry": "Au (∥ b)", "relative_intensity": 29, "raman_active": false, "kinetic_energy": "O 92%"}, {"frequency_cm-1": 239, "symmetry": "Bu (⊥ b)", "relative_intensity": 21, "raman_active": false, "kinetic_energy": "O 72%"}, {"frequency_cm-1": 255, "symmetry": "Bg", "relative_intensity": null, "raman_active": true, "kinetic_energy": "Ti 55%, O 43%"}, {"frequency_cm-1": 258, "symmetry": "Bu (⊥ b)", "relative_intensity": 21, "raman_active": false, "kinetic_energy": "O 75%"}, {"frequency_cm-1": 262, "symmetry": "Au (∥ b)", "relative_intensity": 4, "raman_active": false, "kinetic_energy": "O 84%"}, {"frequency_cm-1": 263, "symmetry": "Bg", "relative_intensity": null, "raman_active": true, "kinetic_energy": "Ti 51%, O 40%"}, {"frequency_cm-1": 264, "symmetry": "Ag", "relative_intensity": null, "raman_active": true, "kinetic_energy": "O 94%"}, {"frequency_cm-1": 273, "symmetry": "Bg", "relative_intensity": null, "raman_active": true, "kinetic_energy": "O 79%"}, {"frequency_cm-1": 293, "symmetry": "Ag", "relative_intensity": null, "raman_active": true, "kinetic_energy": "O 75%, Si 16%"}, {"frequency_cm-1": 297, "symmetry": "Bg", "relative_intensity": null, "raman_active": true, "kinetic_energy": "O 93%"}, {"frequency_cm-1": 304, "symmetry": "Bu (⊥ b)", "relative_intensity": 14, "raman_active": false, "kinetic_energy": "O 56%, Ti 40%"}, {"frequency_cm-1": 314, "symmetry": "Bu (⊥ b)", "relative_intensity": 0, "raman_active": false, "kinetic_energy": "O 77%, Ti 22%"}, {"frequency_cm-1": 325, "symmetry": "Ag", "relative_intensity": null, "raman_active": true, "kinetic_energy": "O 53%, Ti 44%"}, {"frequency_cm-1": 332, "symmetry": "Au (∥ b)", "relative_intensity": 2, "raman_active": false, "kinetic_energy": "O 97%"}, {"frequency_cm-1": 335, "symmetry": "Bg", "relative_intensity": null, "raman_active": true, "kinetic_energy": "O 93%"}, {"frequency_cm-1": 336, "symmetry": "Ag", "relative_intensity": null, "raman_active": true, "kinetic_energy": "O 67%, Ti 31%"}, {"frequency_cm-1": 339, "symmetry": "Au (∥ b)", "relative_intensity": 56, "raman_active": false, "kinetic_energy": "O 90%", "motion": "stretches Ti–O"}, {"frequency_cm-1": 341, "symmetry": "Bu (⊥ b)", "relative_intensity": 66, "raman_active": false, "kinetic_energy": "O 53%, Ti 43%"}, {"frequency_cm-1": 366, "symmetry": "Bg", "relative_intensity": null, "raman_active": true, "kinetic_energy": "O 92%"}, {"frequency_cm-1": 367, "symmetry": "Bu (⊥ b)", "relative_intensity": 48, "raman_active": false, "kinetic_energy": "O 71%, Ti 28%"}, {"frequency_cm-1": 379, "symmetry": "Ag", "relative_intensity": null, "raman_active": true, "kinetic_energy": "O 84%"}, {"frequency_cm-1": 391, "symmetry": "Bu (⊥ b)", "relative_intensity": 11, "raman_active": false, "kinetic_energy": "O 77%, Si 17%"}, {"frequency_cm-1": 391, "symmetry": "Au (∥ b)", "relative_intensity": 22, "raman_active": false, "kinetic_energy": "O 74%, Ti 25%", "motion": "stretches Ti–O"}, {"frequency_cm-1": 412, "symmetry": "Au (∥ b)", "relative_intensity": 6, "raman_active": false, "kinetic_energy": "O 86%", "motion": "bends SiO₄ groups"}, {"frequency_cm-1": 413, "symmetry": "Ag", "relative_intensity": null, "raman_active": true, "kinetic_energy": "O 69%, Ti 27%"}, {"frequency_cm-1": 424, "symmetry": "Bu (⊥ b)", "relative_intensity": 81, "raman_active": false, "kinetic_energy": "O 66%, Ti 22%"}, {"frequency_cm-1": 438, "symmetry": "Ag", "relative_intensity": null, "raman_active": true, "kinetic_energy": "O 73%, Si 22%", "motion": "bends SiO₄ groups"}, {"frequency_cm-1": 448, "symmetry": "Bg", "relative_intensity": null, "raman_active": true, "kinetic_energy": "O 98%", "motion": "stretches Ti–O"}, {"frequency_cm-1": 461, "symmetry": "Bg", "relative_intensity": null, "raman_active": true, "kinetic_energy": "O 99%", "motion": "stretches Ti–O"}, {"frequency_cm-1": 462, "symmetry": "Bu (⊥ b)", "relative_intensity": 5, "raman_active": false, "kinetic_energy": "O 83%", "motion": "stretches Ti–O"}, {"frequency_cm-1": 466, "symmetry": "Ag", "relative_intensity": null, "raman_active": true, "kinetic_energy": "O 78%", "motion": "bends SiO₄ groups"}, {"frequency_cm-1": 478, "symmetry": "Bg", "relative_intensity": null, "raman_active": true, "kinetic_energy": "O 99%", "motion": "stretches Ti–O"}, {"frequency_cm-1": 486, "symmetry": "Bu (⊥ b)", "relative_intensity": 14, "raman_active": false, "kinetic_energy": "O 72%, Si 22%", "motion": "bends SiO₄ groups"}, {"frequency_cm-1": 488, "symmetry": "Au (∥ b)", "relative_intensity": 100, "raman_active": false, "kinetic_energy": "O 69%, Ti 30%", "motion": "stretches Ti–O"}, {"frequency_cm-1": 502, "symmetry": "Bu (⊥ b)", "relative_intensity": 25, "raman_active": false, "kinetic_energy": "O 82%", "motion": "stretches Ti–O"}, {"frequency_cm-1": 521, "symmetry": "Ag", "relative_intensity": null, "raman_active": true, "kinetic_energy": "Ti 46%, O 44%"}, {"frequency_cm-1": 521, "symmetry": "Bg", "relative_intensity": null, "raman_active": true, "kinetic_energy": "O 85%", "motion": "stretches Ti–O"}, {"frequency_cm-1": 532, "symmetry": "Ag", "relative_intensity": null, "raman_active": true, "kinetic_energy": "O 62%, Ti 20%, Si 17%"}, {"frequency_cm-1": 536, "symmetry": "Bu (⊥ b)", "relative_intensity": 31, "raman_active": false, "kinetic_energy": "O 75%", "motion": "bends SiO₄ groups"}, {"frequency_cm-1": 547, "symmetry": "Au (∥ b)", "relative_intensity": 5, "raman_active": false, "kinetic_energy": "O 70%, Si 28%", "motion": "bends SiO₄ groups"}, {"frequency_cm-1": 557, "symmetry": "Ag", "relative_intensity": null, "raman_active": true, "kinetic_energy": "O 87%", "motion": "stretches Ti–O"}, {"frequency_cm-1": 560, "symmetry": "Bu (⊥ b)", "relative_intensity": 65, "raman_active": false, "kinetic_energy": "O 85%", "motion": "stretches Ti–O"}, {"frequency_cm-1": 597, "symmetry": "Bg", "relative_intensity": null, "raman_active": true, "kinetic_energy": "O 65%, Si 22%", "motion": "bends SiO₄ groups"}, {"frequency_cm-1": 627, "symmetry": "Bu (⊥ b)", "relative_intensity": 4, "raman_active": false, "kinetic_energy": "O 70%, Ti 30%", "motion": "stretches Ti–O"}, {"frequency_cm-1": 631, "symmetry": "Ag", "relative_intensity": null, "raman_active": true, "kinetic_energy": "O 85%", "motion": "stretches Ti–O"}, {"frequency_cm-1": 642, "symmetry": "Au (∥ b)", "relative_intensity": 19, "raman_active": false, "kinetic_energy": "O 91%", "motion": "stretches Ti–O"}, {"frequency_cm-1": 696, "symmetry": "Bu (⊥ b)", "relative_intensity": 37, "raman_active": false, "kinetic_energy": "O 93%", "motion": "stretches Ti–O"}, {"frequency_cm-1": 709, "symmetry": "Ag", "relative_intensity": null, "raman_active": true, "kinetic_energy": "O 82%, Ti 18%", "motion": "stretches Ti–O"}, {"frequency_cm-1": 744, "symmetry": "Ag", "relative_intensity": null, "raman_active": true, "kinetic_energy": "O 92%", "motion": "stretches Ti–O"}, {"frequency_cm-1": 839, "symmetry": "Bu (⊥ b)", "relative_intensity": 46, "raman_active": false, "kinetic_energy": "O 81%, Si 19%", "motion": "stretches Si–O"}, {"frequency_cm-1": 841, "symmetry": "Bg", "relative_intensity": null, "raman_active": true, "kinetic_energy": "O 60%, Si 40%", "motion": "stretches Si–O antisymmetrically"}, {"frequency_cm-1": 884, "symmetry": "Au (∥ b)", "relative_intensity": 35, "raman_active": false, "kinetic_energy": "O 68%, Si 32%", "motion": "stretches Si–O antisymmetrically"}, {"frequency_cm-1": 896, "symmetry": "Ag", "relative_intensity": null, "raman_active": true, "kinetic_energy": "O 90%", "motion": "stretches Si–O"}, {"frequency_cm-1": 950, "symmetry": "Bu (⊥ b)", "relative_intensity": 24, "raman_active": false, "kinetic_energy": "O 77%, Si 22%", "motion": "stretches Si–O"}, {"frequency_cm-1": 954, "symmetry": "Ag", "relative_intensity": null, "raman_active": true, "kinetic_energy": "O 72%, Si 27%", "motion": "stretches Si–O antisymmetrically"}, {"frequency_cm-1": 1016, "symmetry": "Ag", "relative_intensity": null, "raman_active": true, "kinetic_energy": "O 62%, Si 38%", "motion": "stretches Si–O antisymmetrically"}, {"frequency_cm-1": 1041, "symmetry": "Bu (⊥ b)", "relative_intensity": 65, "raman_active": false, "kinetic_energy": "O 63%, Si 36%", "motion": "stretches Si–O antisymmetrically"}]}, "ground_state": {"method": "r²SCAN", "program": "dft", "energy_above_hull_meV_per_atom": 0, "magnetic_order": "none"}, "notes_on_the_results": {"notes": ["The second strongest line, at 424 cm⁻¹, is 81% as strong as the strongest, so a small error could make them change places.", "The Born charges, as means over directions and each element's atoms, are 4.37 for La, 5.22 for Ti, 3.64 for Si and −2.54 for O. A line's dipole needn't follow from the mean Born charges, since their principal values run from 4.02 to 6.93 for Ti and from −4.55 to −1.07 for O."]}, "run_times": {"this_property": ["r²SCAN DFPT Γ-point phonons, permittivity and Born charges with their ground state (28 atoms, 36 k-points, further k-points of its own for the field's response): 93 s on 16 vCPUs (AMD EPYC)."]}}